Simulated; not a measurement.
{"formula": "HfZn2", "space_group": "Fd-3m", "property": "sound speeds, the Debye temperature, and rough estimates of the thermal conductivity", "method": {"name": "Christoffel's equation for sound, starting from the crystal as relaxed in r²SCAN+D3", "program": "dft", "run_in": "r²SCAN+D3", "by_quantity": ["Debye temperature, longitudinal speed of sound, transverse speed of sound: r²SCAN+D3, from the elastic constants"], "in_general": "The elastic constants, from strained cells in the ground state's own method, give the speeds and the Debye temperature. Cahill's model gives the conductivity of a glass, and Slack's formula a rough one for the crystal, with no scattering calculated and the anharmonicity guessed from Poisson's ratio. In our test on 51 measured crystals, with r²SCAN's elastic constants, Slack's was typically off by a factor of 2.6, either way. The ground state's own program gives the stresses. Our own scripts fit the elastic constants to them, and apply the published formulas."}, "structure": {"origin_choice": 2, "cell": {"a": 7.243}, "sites": [["Hf", "8a", 0.125, 0.125, 0.125], ["Zn", "16d", 0.5, 0.5, 0.5]], "relaxed_in": "r²SCAN+D3", "starting_structure": "a measured one from the Crystallography Open Database"}, "values": {"longitudinal_sound_speed_of_a_polycrystal_in_km/s": 4.67, "shear_sound_speed_of_a_polycrystal_in_km/s": 2.74, "Debye_mean_of_the_sound_speeds_in_km/s": 3.04, "highest_sound_speed_in_any_direction_in_km/s": 4.71, "lowest_sound_speed_in_any_direction_in_km/s": 2.65, "acoustic_impedance_of_a_polycrystal_in_MRayl": 50.5, "Debye_temperature_from_the_elastic_constants_in_K": 360, "least_lattice_thermal_conductivity_at_300_K_by_Cahill's_model_in_W/(m_K)": 0.82, "lattice_thermal_conductivity_at_300_K_by_Slack's_formula_in_W/(m_K)": null}, "notes_on_the_results": {"notes": ["Sound, from the elastic constants by the DFT code's r²SCAN+D3: in a polycrystal 4.67 km/s lengthwise and 2.74 in shear, from a bulk modulus of 127 GPa, a shear modulus of 81.1 GPa and a density of 10.81 g/cm³. Its acoustic impedance is 50.5 MRayl.", "The three waves' speeds in km/s are 4.60, 2.80 and 2.80 along a. Over all directions they range from 2.65 to 4.71.", "Debye temperature: 360 K, from a mean speed of 3.04 km/s, which is over the single crystal's directions and weights the slowest waves most.", "Cahill's model gives 0.82 W/(m K) at 300 K for the conductivity that its lattice would have as a glass, which is roughly the least that it could have.", "In r²SCAN+D3 it is a metal, whose electrons carry and scatter heat, so Slack's estimate is left out."]}, "run_times": {"this_calculation": ["r²SCAN+D3 relaxation in a fixed cell for the elastic constants, 3 runs (6 atoms, 13×13×13 k-mesh, spin-polarised): from 19 s (1 step) to 94 s (3 steps) on 16 vCPUs, summing to 3.1 min."]}}